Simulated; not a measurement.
{"formula": "Zr6Sb2As", "space_group": "Amm2", "property": "Mössbauer parameters", "of": {"nucleus": "121Sb"}, "method": {"name": "r²SCAN", "program": "dft", "known_error": "In our tests its isomer shifts missed 16 measured ones by 0.5 mm/s on average, and its quadrupole couplings missed 83 measured ones of various elements, three of them Sb's, by 10% in the median."}, "notes": ["The parameters are for atoms at rest. Velocities are for the γ ray of 37.13 keV. The coupling is eQVzz, for the ground level's tabulated quadrupole moment Q of −543 mb (Stone, IAEA, INDC(NDS)-0833, 2021).", "The isomer shift is against InSb, from the density at the nucleus by a straight line that is fitted to the measured shifts of 16 sites. In our tests that line put InSb itself at +0.47 mm/s, and not at zero. How well it ranks similar crystals hasn't been tested.", "Spin–orbit coupling is left out, which can move the gradients at and beside Sb. In our tests it moved some heavy elements' by next to nothing, and Bi's in Bi₂Se₃ by over half."], "values": {"sites": {"Sb": {"isomer_shift_mm_per_s": 2.3, "quadrupole_coupling_mm_per_s": -1.07, "Vzz_1e21_V_per_m2": 2.43, "asymmetry": 0.24, "Vzz_axis": "along a"}}}, "structure": {"cell": {"a": 3.902, "b": 13.162, "c": 7.622}, "sites": [["Zr", "2a", 0, 0, 0], ["Zr", "2b", 0.5, 0, 0.3474], ["Zr", "4d", 0, 0.1208, 0.6223], ["Zr", "4e", 0.5, 0.1972, 0.9449], ["Sb", "4d", 0, 0.1691, 0.2472], ["As", "2b", 0.5, 0, 0.7564]], "relaxed_in": "r²SCAN", "starting_structure": "a calculated one from the Alexandria database"}, "ground_state": {"method": "r²SCAN", "program": "dft", "energy_above_hull_meV_per_atom": 10, "magnetic_order": "none"}, "notes_on_the_results": {"notes": ["By Löwdin's projections, Sb's valence shell holds 1.46 s and 3.75 p electrons, of which the p orbital along the axis of Vzz holds 1.24 electrons, and the two across it 1.26 each on average. These counts move charge from anions to cations, so they compare only between sites with like neighbours, and to about 0.03 electron. In our tests an imbalance of under 0.2 electron followed the gradient poorly. In a few test crystals an s electron was worth about −19 mm/s of shift, and a p electron +1."]}, "run_times": {"this_property": ["r²SCAN single point with electric field gradients, 2 runs (9 atoms): 19 s (960 k-points) and 39 s (2,048 k-points) on 16 vCPUs (AMD EPYC).", "r²SCAN single point (9 atoms, 480 k-points): 45 s on 4 vCPUs (AMD EPYC).", "Together these used 18 vCPU-minutes."]}}